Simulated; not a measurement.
{"formula": "BaAg2Zn3", "space_group": "Cmcm", "property": "electric field gradients and quadrupole couplings", "method": {"name": "r²SCAN", "program": "dft", "known_error": "In our tests on 74 crystals, 83 quadrupole couplings of various elements lay typically 10% from the measured ones, and within 25% four times in five, though small ones can be far off."}, "notes": ["The gradients are for atoms at rest. Vzz is the tensor's principal value of largest size. A coupling is the size of eQVzz/h, for the isotope's tabulated quadrupole moment Q (Stone, IAEA, INDC(NDS)-0833, 2021). A site's number counts its element's sites in the structure's order."], "caution": "Some of these results are doubtful; see the notes after them.", "structure": {"cell": {"a": 10.669, "b": 8.41, "c": 5.738}, "sites": [["Ba", "4c", 0, 0.1741, 0.25], ["Ag", "8e", 0.2941, 0, 0], ["Zn", "4c", 0, 0.5857, 0.25], ["Zn", "8g", 0.1841, 0.7759, 0.25]], "relaxed_in": "r²SCAN", "starting_structure": "a calculated one from the Alexandria database"}, "values": {"sites": {"Ba": {"Vzz_1e21_V_per_m2": -5.59, "asymmetry": 0.3, "isotope": "137Ba", "quadrupole_coupling_size_MHz": 31.9, "highest_NQR_line_MHz": 16.2}, "Ag": {"Vzz_1e21_V_per_m2": -4.69, "asymmetry": 0.6}, "Zn1": {"Vzz_1e21_V_per_m2": -3.39, "asymmetry": 0.22, "Vzz_axis": "along a", "isotope": "67Zn", "quadrupole_coupling_size_MHz": 10.0, "highest_NQR_line_MHz": 2.97}, "Zn2": {"Vzz_1e21_V_per_m2": -4.44, "asymmetry": 0.67, "Vzz_axis": "at 25° to its shortest bond (to Zn)", "isotope": "67Zn", "quadrupole_coupling_size_MHz": 13.1, "highest_NQR_line_MHz": 3.66}}}, "ground_state": {"method": "r²SCAN", "program": "dft", "energy_above_hull_meV_per_atom": 34, "magnetic_order": "none"}, "notes_on_the_results": {"notes": ["At Ba and Ag, a coarser mesh of k-points may change the gradient by up to a quarter, or by 0.04 × 10²¹ V/m² where it is small."]}, "run_times": {"this_property": ["r²SCAN single point with electric field gradients, 2 runs (12 atoms): 10 s (360 k-points) and 16 s (720 k-points) on 16 vCPUs (AMD EPYC)."]}}